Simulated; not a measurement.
{"formula": "SrMgCu2Zn2", "space_group": "P-3m1", "property": "orbital make-up of the electronic states", "method": {"name": "r²SCAN, with Löwdin's projections of the states", "program": "our DFT code", "known_error": "In our tests on 61 crystals, our DFT code and VASP agreed within 0.05 eV on a centre and 1 point on a share nine times in ten, but another choice of orbitals often changes a share by 10 to 60% of itself, and typically moves a centre by 0.1 eV, or by 0.3 for an early metal's d and 0.7 for a metal's p."}, "notes": ["Our DFT code projects the states on free atoms' orbitals, made orthogonal by Löwdin's method, and our own script averages over energy, so counts and shares are approximate.", "A shell's centre is the mean energy of the middle 80% of its filled states, over all its element's atoms, and its marks are the means around their 10% and 90% points. Its count includes its share of the bonds, so a formally empty shell has one too.", "In our tests against measurement (in arXiv:1505.05245 and arXiv:2007.11150), r²SCAN put the d states of Zn and Cd 1.6 to 3.2 eV too high.", "Energies are from the Fermi level, and states are counted down to −12 eV, or −17 for Zn 3d. A shell may have gaps between its marks, so its centre is a mean and needn't be a level. Weight in a distant band can pull a mark far out, and the centre too.", "Densities of states are of both spins, and are converged to about 5%, except beside narrow peaks and in dips. Those at the Fermi level are averaged over about 0.1 eV, so beside a steep edge they take in its tail.", "The empty d shell of Sr is projected on for the shares, and not for the counts.", "The d shell of Sr is wide enough to take in part of the neighbours' states, so its weight at the Fermi level can be too high."], "caution": "Some of these results are doubtful; see the notes after them.", "structure": {"cell": {"a": 4.315, "c": 7.202}, "sites": [["Sr", "1a", 0, 0, 0], ["Mg", "1b", 0, 0, 0.5], ["Cu", "2d", "1/3", "2/3", 0.3258], ["Zn", "2d", "1/3", "2/3", 0.6828]], "relaxed_in": "r²SCAN", "starting_structure": "a calculated one from the Alexandria database"}, "values": {"filled_shells": {"Cu 3d": {"electrons_per_atom": 9.9, "centre_eV": -3.05, "lower_mark_eV": -3.7, "upper_mark_eV": -2.6}, "Zn 3d": {"electrons_per_atom": 10.0, "centre_eV": -7.38, "lower_mark_eV": -7.5, "upper_mark_eV": -7.2}}, "states_at_the_fermi_level_per_eV_per_atom": 0.41, "mean_states_per_eV_per_atom_in_ranges_from_the_fermi_level": {"−1.5 to 0 eV": 0.38, "−0.3 to 0 eV": 0.42, "0 to 0.3 eV": 0.44, "0 to 1.5 eV": 0.4}, "shares_at_the_fermi_level_percent": {"Sr 4d": 25, "Cu 3d": 5, "the rest": 70}, "states_at_the_fermi_level_per_eV_per_atom_of_its_element": {"Sr 4d": 0.61, "Cu 3d": 0.064, "Zn 3d": 0.006}}, "ground_state": {"method": "r²SCAN", "program": "our DFT code", "energy_above_hull_meV_per_atom": 18, "magnetic_order": "none"}, "notes_on_the_results": {"notes": ["Within 1.5 eV of the Fermi level the density of states, per eV and atom and averaged over about 0.1 eV, is highest (0.45) at +0.15 eV. Within 1.5 eV of the Fermi level it is lowest (0.32) at −1.40 eV.", "The rest of the states lies in shells that aren't named, such as most elements' outer s, or in no orbital, as between the atoms. At the Fermi level it is so large that the named shells are a poor description. Most metals' empty p shells aren't projected on, so their neighbours' counts and shares take in part of that weight."]}, "run_times": {"this_property": ["Our DFT code, r²SCAN single point with density of states, 2 runs (6 atoms, 500 k-points, 2,916-point k-mesh for the density of states): 11 to 18 s each on 16 vCPUs (Intel Xeon).", "Of these, the runs added for the analysis of the shells (methods run: r²SCAN) used 2.9 vCPU-minutes.", "Of these, the runs added for the analysis of the Fermi level (methods run: r²SCAN) used 4.8 vCPU-minutes.", "A calculation may also rest on runs that weren't added for it."]}}